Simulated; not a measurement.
{"formula": "K2NaMnF6", "space_group": "I4/mmm", "property": "band gap and magnetic moments under pressure", "method": {"name": "r²SCAN+U (U = 1.7 eV on Mn), from cells of slightly less and more volume with the shape and atoms relaxed, at 0 K", "program": "dft", "known_error": "In our tests of r²SCAN on nine mostly stiff crystals without moments, the gap's dE/d ln V was on average 1.0 eV from the measured one and its dE/dP 7 meV per GPa, though a soft crystal's error per GPa can be many times that, and those tests say nothing of a magnet's slopes."}, "notes": ["The remaining notes are on the crystal's structure and ground state.", "In our tests on five chlorides and bromides, the gap in r²SCAN with a U was up to 1.5 eV too narrow. We have tested no fluoride, whose gap may be several eV too narrow.", "r²SCAN+U can choose the wrong magnetic order, or give one to a crystal that really has none."], "caution": "Some of these results are doubtful; see the notes after them.", "structure": {"cell": {"a": 5.76, "c": 8.576}, "sites": [["K", "4d", 0, 0.5, 0.25], ["Na", "2a", 0, 0, 0], ["Mn", "2b", 0, 0, 0.5], ["F", "4e", 0, 0, 0.2573], ["F", "8h", 0.2712, 0.2712, 0]], "relaxed_in": "r²SCAN+U (U = 1.7 eV on Mn)", "starting_structure": "a calculated one from the Materials Project"}, "values": {"gap_slope_with_pressure_meV_per_GPa": -8.9, "gap_slope_with_log_volume_eV": 0.44, "least_direct_gap_slope_with_log_volume_eV": 0.47, "log_moment_slope_with_log_volume": 0.05, "hydrostatic_bulk_modulus_GPa": 49.7}, "ground_state": {"method": "r²SCAN+U", "program": "dft", "energy_above_hull_meV_per_atom": 0, "band_gap_eV": 1.67, "magnetic_order": "ferromagnetic", "kind_of_order_is_decided_in_this_method": false}, "notes_on_the_results": {"notes": ["With 2% less and more volume (steps of 0.02 in ln V), and the shape and atoms relaxed, in the same magnetic order, the pressure changes by +1.05 and −0.94 GPa, which is a bulk modulus of 49.7 GPa. Each 1% of volume changes a by 0.32% and c by 0.35%.", "The r²SCAN+U gap changes by −9 meV when squeezed and by +9 meV when stretched, so dE/d ln V is 0.44 eV and dE/dP is −8.9 meV per GPa.", "The least direct gap changes by −10 meV when squeezed and by +9 meV when stretched, so its dE/d ln V is 0.47 eV and its dE/dP is −9.6 meV per GPa.", "The integral of the spin density's size, which is 0.42 μB per atom, changes by −0.09% when squeezed and by +0.09% when stretched, so d ln m/d ln V is 0.05. The net moment doesn't change.", "A slope of under 1 eV in the volume is within the method's error, so even its sign is unsure.", "The remaining notes are on the crystal's structure and ground state.", "The magnetic order is undecided, since the lowest states are too close to rank with confidence.", "The gap depends on the order: in r²SCAN+U and on the same k-points, another state, with opposed spins and no net moment, has a gap that is 0.17 eV wider."]}, "run_times": {"this_property": ["r²SCAN+U relaxation in a fixed cell, 5 runs (10 atoms, 7×7×7 k-mesh, spin-polarised): from 9 s (1 step) to 16 s (4 steps) on 16 vCPUs (AMD EPYC), summing to 60 s.", "r²SCAN+U single point with band energies, 3 runs (10 atoms, 7×7×7 k-mesh, bands at 39 k-points, spin-polarised): 8 to 13 s each on 16 vCPUs, summing to 33 s.", "Together these used 25 vCPU-minutes."]}}